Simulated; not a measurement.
{"formula": "Y2CoAs", "space_group": "Amm2", "property": "magnetic ground state among collinear orders", "method": {"name": "r²SCAN", "program": "dft", "known_error": "On metals of V to Ni other than oxides and halides in our tests, it told rightly whether a magnet has a net moment or is an antiferromagnet in 82 of 96, made strong magnets' net moments 14% too large on average, and gave moments to 13 of 22 that have no magnetic order. Its competing phases and elements may have used any of our builds. Put on one zero, their energies agreed within 0.13 meV per atom in nine of ten, but about one magnetic run in fifty ended in another state."}, "notes": ["The moments are spins alone, and a site's is that within a sphere whose radius is about 0.4 of its atom's shortest bond.", "A label such as Y1 counts that element's sites, in the structure's order.", "r²SCAN puts the magnetic metals Cr, Fe and Co too low in energy beside many of their compounds, so one that has been made can seem unstable, most of all where that element is among its competing phases.", "Plain r²SCAN's moments in the antiferromagnetic metals that we tested were about right where the measured ones are large, but 1 to 2 μB too high where those are about 2 μB or less. Plain r²SCAN also gives moments, small or large, to many metals that have no magnetic order."], "caution": "Some of these results are doubtful; see the notes after them.", "values": {"magnetic_order": "antiferromagnetic", "kind_of_order_is_decided_in_this_method": true, "net_moment_μB_per_formula_unit": 0.0, "site_moments_μB": {"Y1": [0.12, -0.12], "Y2": [0.18, -0.18, 0.0], "Co": [1.55, -1.55]}, "list_of_orders": [{"order": "the ground state's order (spins opposed in none of the Co–Co pairs at 3.94 Å, half at 4.08 Å and none at 5.73 Å)", "energy_meV_per_magnetic_atom": -9.3}, {"order": "spins opposed in none of the Co–Co pairs at 3.94 Å, none at 4.08 Å and all at 5.73 Å", "energy_meV_per_magnetic_atom": -7.9}, {"order": "spins opposed in none of the Co–Co pairs at 3.94 Å, none at 4.08 Å and half at 5.73 Å", "energy_meV_per_magnetic_atom": -2.9}, {"order": "parallel spins", "energy_meV_per_magnetic_atom": 0}, {"order": "spins opposed in all of the Co–Co pairs at 3.94 Å, none at 4.08 Å and half at 5.73 Å", "energy_meV_per_magnetic_atom": 76}]}, "structure": {"cell": {"a": 4.09, "b": 3.946, "c": 10.733}, "sites": [["Y", "2a", 0, 0, 0], ["Y", "2b", 0.5, 0, 0.281], ["Co", "2a", 0, 0, 0.723], ["As", "2b", 0.5, 0, 0.5689]], "relaxed_in": "r²SCAN", "starting_structure": "a calculated one from the Alexandria database"}, "ground_state": {"method": "r²SCAN", "program": "dft", "energy_above_hull_meV_per_atom": 97}, "notes_on_the_results": {"notes": ["By their coarse meshes of k-points, the list's energies can be several meV off.", "Spins are parallel out to 3.95 Å, and opposed in half of the Co–Co pairs at 4.09 Å and in half at 5.68 Å. The spins form (100) layers 4.1 Å apart, two up and two down.", "This is the lowest state found from nine collinear starts. The list's distances and energies, per Co, are from rougher runs with fewer k-points, on the structure relaxed from parallel spins. With the two compared states relaxed and with the full k-points, this state lies 12.9 meV per Co below parallel spins. The list leaves out further states, from +23 up.", "In its magnetic order, a distortion shifts atoms by up to 0.02 Å, which is averaged out in the structure that is given."]}}